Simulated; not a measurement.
{"formula": "KPb2Cl5", "space_group": "P2_1/c", "property": "a first look at the phonon spectrum and its stability", "method": {"name": "harmonic phonons in a learned potential, starting from the crystal as relaxed in r²SCAN+rVV10", "program": "the learned potential PET-MAD", "settings": {"potential": "PET-MAD"}, "run_in": "PET-MAD", "by_quantity": ["standard entropy: PET-MAD, harmonic, on a structure that the potential relaxed and DFT didn't, at 298 K", "heat capacity: PET-MAD, harmonic, at constant volume, on a structure that the potential relaxed and DFT didn't, at 298 K", "highest phonon at Γ without LO–TO splitting: PET-MAD, harmonic, on a structure that the potential relaxed and DFT didn't"], "in_general": "The potential, and not DFT, relaxes the crystal. Force constants come from moving each atom in a supercell. A potential has no electric fields or spins, so the LO–TO splitting is missing. In PET-MAD, 14 of 217 non-magnetic crystals known at room temperature have imaginary modes, and nine in ten of the stable ones' entropies lie within 8% of measured ones (CRC Handbook; Robie and Hemingway, 1995). The potential gives the forces, and no DFT is run. Our own scripts relax the crystal, and find the force constants and frequencies at the calculated wavevectors. phonopy interpolates, and the scripts sum over its modes."}, "notes": ["Harmonic phonons in the learned potential PET-MAD, which learned r²SCAN, from moving each atom in a supercell at least 15 Å across. The potential itself relaxed the crystal, to 27.95 Å³ per atom, and every value here is for that structure, which DFT didn't relax. The potential has no electric fields, so a polar insulator's LO–TO splitting is missing, and the top of its spectrum may be too low.", "Dispersion: the lowest and highest modes' frequencies in cm⁻¹ along three lines from Γ, in the reciprocal axes of the conventional cell, up to the wave that doubles the primitive cell. A point with * is interpolated."], "caution": "Some of these results are doubtful; see the notes after them.", "values": {"has_no_imaginary_phonon_by_a_learned_potential": true, "lowest_optical_phonon_at_Γ_(negative_if_imaginary)_by_a_learned_potential_in_cm⁻¹": 27, "highest_phonon_at_Γ_without_the_LO_shift_by_a_learned_potential_in_cm⁻¹": 217, "lowest_phonon_among_the_waves_that_double_the_cell_(negative_if_imaginary)_by_a_learned_potential_in_cm⁻¹": 20, "most_imaginary_phonon_(negative_or_0_if_there_is_none)_by_a_learned_potential_in_cm⁻¹": 0, "top_of_the_phonon_spectrum_by_a_learned_potential_in_cm⁻¹": 221, "mean_phonon_frequency_by_a_learned_potential_in_cm⁻¹": 108, "ratio_of_the_lowest_phonon_gap's_upper_edge_to_its_lower_(1_if_there_is_no_gap)_by_a_learned_potential": 1, "zero-point_energy_by_a_learned_potential_in_meV_per_atom": 20.0, "vibrational_entropy_at_298_K_by_a_learned_potential_in_J/(K·mol_of_atoms)": 45.3, "harmonic_heat_capacity_at_298_K_by_a_learned_potential_in_J/(K·mol_of_atoms)": 24.3}, "structure": {"cell": {"a": 8.81, "b": 7.871, "c": 12.409, "beta": 89.98}, "sites": [["K", "4e", 0.0088, 0.0513, 0.3302], ["Pb", "4e", 0.2449, 0.5689, 0.4931], ["Pb", "4e", 0.5065, 0.0124, 0.3248], ["Cl", "4e", 0.0422, 0.1786, 0.0843], ["Cl", "4e", 0.2638, 0.6891, 0.7222], ["Cl", "4e", 0.2702, 0.156, 0.8113], ["Cl", "4e", 0.2747, 0.5386, 0.9988], ["Cl", "4e", 0.4571, 0.1671, 0.0978]], "relaxed_in": "r²SCAN+rVV10", "starting_structure": "a measured one from the Crystallography Open Database"}, "notes_on_the_results": {"notes": ["Stability: no mode is imaginary at the wavevectors that were calculated. Between them the interpolation dips to 14i cm⁻¹ in a few modes, which is probably its own error. A weak instability to a uniform strain can be missed.", "At Γ the optical modes are at 27, 31, 34 (×2), 34, 37, 37, 40, 41, 43, 43, 43, 47, 48, 51, 52, 54, 55, 61, 63 (×2), 65, 71, 71, 71, 73, 73, 74, 74, 77, 83, 86, 86, 87, 87, 87, 93, 94, 95, 97, 99, 102, 103, 104, 104, 105, 105, 107, 108, 109, 113, 113, 118, 120, 121, 122 (×2), 123, 126, 127, 129, 130, 133, 135, 135, 138, 141, 143, 146, 147, 150, 152, 153, 154, 156, 157, 158, 160, 163, 165, 171, 171, 173, 175, 186, 194, 195, 199, 206, 207, 210, 215 and 217 cm⁻¹. The whole spectrum's top is 221 cm⁻¹.", "On the zone's boundary, where a wave doubles the cell, the lowest mode at each point is 20 cm⁻¹ at q = (0, 0, 1/2), 23 cm⁻¹ at q = (1/2, 0, 0), 26 cm⁻¹ at q = (0, 1/2, 0), 26 cm⁻¹ at q = (1/2, 0, 1/2), 28 cm⁻¹ at q = (1/2, 1/2, 1/2), 28 cm⁻¹ at q = (1/2, 1/2, 0) and 30 cm⁻¹ at q = (0, 1/2, 1/2). The softest has 74% of its kinetic energy on Pb and 21% on Cl. Pb moves furthest. Here q is in the reciprocal axes of the conventional cell.", "The spectrum has no gap wider than 6 cm⁻¹.", "The mean frequency is 108 cm⁻¹. By element it is 92 for K, 58 for Pb and 131 for Cl. At 298 K the root-mean-square displacement along one axis, averaged over all directions, is 0.194 Å for K, 0.160 Å for Pb and 0.170 Å for Cl. No displacement here counts as a value, and each may be far off, since they rest on the longest waves, which the interpolation makes too soft.", "The zero-point energy is 20.0 meV per atom, and the vibrational free energy, with it, is −61 meV per atom at 298 K, −233 at 600 K and −520 at 1000 K. At 298 K the entropy is 45.3 and the heat capacity at constant volume 24.3 J/(K·mol of atoms), which is 97% of 3R. These leave out anharmonicity, thermal expansion and any part of the electrons or spins.", "Along (ζ, 0, 0), ζ = 0: 0 (×3), 27, 31, 34 (×2), 34, 37, 37, 40, 41, 43, 43, 43, 47, 48, 51, …, 206, 207, 210, 215, 217; ζ = 1/4*: 14, 15, 20, 31 (×2), 31, 32, 34, 37, 38, 38, 41, 42, 44, 46, 48, …, 203, 208, 214, 215, 220; ζ = 1/2: 23, 25, 27, 30, 32, 33, 34, 35, 36, 37, 37, 39, 46, 46, 48, …, 208, 208, 211, 213, 219.", "Along (0, ζ, 0), ζ = 0: as above; ζ = 1/4*: 15, 18, 20, 29, 32, 32, 33, 35, 35, 36, 38, 42, 43, 43 (×2), 45, …, 203, 212, 214, 216, 218; ζ = 1/2: 26 (×2), 30 (×2), 33 (×2), 34 (×2), 35 (×2), 42 (×2), 42 (×2), 45 (×2), 49 (×2), 53 (×2), 57 (×2), 60 (×2), 66 (×2), 67 (×2), 71 (×2), …, 182 (×2), 194 (×2), 199 (×2), 215 (×2), 216 (×2).", "Along (0, 0, ζ), ζ = 0: as above; ζ = 1/4*: 10, 11, 16, 28, 29, 29, 32, 35, 37, 37, 40, 40, 43, 44, 45, …, 209, 211, 213, 219, 220; ζ = 1/2: 20 (×2), 22 (×2), 30 (×2), 34 (×2), 39 (×2), 40 (×2), 43 (×2), 46 (×2), 50 (×2), 54 (×2), 56 (×2), 60 (×2), 66 (×2), 71 (×2), 73 (×2), …, 190 (×2), 199 (×2), 207 (×2), 214 (×2), 216 (×2)."], "on_the_method": {"caveats": ["Stability: no mode is imaginary at the wavevectors that were calculated. Between them the interpolation dips to 14i cm⁻¹ in a few modes, which is probably its own error."]}}, "run_times": {"this_calculation": ["The learned potential PET-MAD, relaxation, and finite-displacement phonons in a supercell (256 atoms, 192 displacements): 56 s on 16 vCPUs (AMD EPYC).", "phonopy, phonon spectrum and thermal properties from given force constants (32 atoms): 3 s on 4 vCPUs (Intel Xeon).", "phonopy, phonon dispersion from given force constants (32 atoms): 1 s on 4 vCPUs (Intel Xeon).", "Together these used 15 vCPU-minutes."]}}